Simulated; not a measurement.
{"formula": "Ag2CuRhCl6", "space_group": "P1", "property": "effective masses", "method": {"name": "r²SCAN+rVV10 without spin–orbit coupling or phonons, as the bare bands' conductivity masses, averaged over each edge's carriers at 300 K", "program": "The DFT code and BoltzTraP2 26.3.1"}, "notes": ["A carrier's mass is the harmonic mean over directions.", "The distance to the next band is the least at one k-point, among the states within 0.1 eV of the edge.", "Coordinates of k are in the reciprocal axes of the conventional cell.", "The remaining notes are on the crystal's structure and ground state.", "r²SCAN binds monovalent Cu in halides too weakly against divalent Cu and the metal, by 0.3 to 0.5 eV for each Cu atom in our tests against measurement. So it makes the real CuCl, CuBr and CuI unstable, and halides with less Cu too stable.", "r²SCAN+rVV10 puts Cu's and Ag's filled d levels too high, so such a compound's gap is typically 1 to 2 eV too narrow, and can close."], "caution": "Some of these results are doubtful; see the notes after them.", "values": {"electron_mass_mₑ": 1.3, "electron_masses_by_direction_mₑ": {"at 24° from [111]": 0.63, "at 11° from b": 1.5, "at 16° from [1−1−1]": 9.1}, "electron_density_of_states_mass_mₑ": 1.9, "effective_density_of_conduction_states_at_300_K_per_cm3": 6.8e+19, "conduction_bottom_at": "zone-boundary point k = (0.5, 0.5, −0.5)", "distance_to_the_next_conduction_band_eV": 0.4, "hole_mass_mₑ": 4.7, "hole_masses_by_direction_mₑ": {"along [110]": 3.6, "at 20° from [101]": 4.7, "at 16° from [1−1−1]": 6.5}, "hole_density_of_states_mass_mₑ": 7.8, "effective_density_of_valence_states_at_300_K_per_cm3": 5.4e+20, "valence_top_at": "zone-boundary point k = (0.5, 0, −0.5)", "distance_to_the_next_valence_band_eV": 0.05}, "structure": {"cell": {"a": 6.067, "b": 6.685, "c": 6.545, "alpha": 119.86, "beta": 102.94, "gamma": 101.33}, "sites": [["Ag", "1a", 0, 0, 0], ["Ag", "1a", 0.271, 0.7807, 0.452], ["Cu", "1a", 0.5025, 0.1895, 0.1914], ["Rh", "1a", 0.2007, 0.4166, 0.7517], ["Cl", "1a", -0.0555, 0.0317, 0.625], ["Cl", "1a", -0.0536, 0.3656, 0.3835], ["Cl", "1a", -0.0219, 0.6105, 0.982], ["Cl", "1a", 0.4294, 0.2152, 0.5263], ["Cl", "1a", 0.458, 0.4801, 0.1248], ["Cl", "1a", 0.4652, 0.8059, 0.8689]], "relaxed_in": "r²SCAN+rVV10", "starting_structure": "a calculated one from the Alexandria database"}, "ground_state": {"method": "r²SCAN+rVV10", "program": "dft", "energy_above_hull_meV_per_atom": 10, "magnetic_order": "none"}, "notes_on_the_results": {"notes": ["HSE06 puts the valence top at zone-boundary point k = (0.5, 0, 0), so the holes' masses may differ from these.", "The gap of these bands, 1.07 eV, is well under HSE06's with spin–orbit coupling, 2.21, but HSE06 can overstate the gaps of such compounds, so either may be the nearer.", "The remaining notes are on the crystal's structure and ground state.", "The crystal's relaxation moved far from the starting structure.", "The crystal's strongest bonds, judged by their lengths, formed layers before its relaxation, and now form a three-dimensional network."], "on_the_method": {"known_error": "We have no test on bands as narrow as its holes', whose masses depend strongly on the functional, and whose real carriers often hop as small polarons."}}, "run_times": {"this_property": ["r²SCAN+rVV10 single point with band energies, 5 runs (10 atoms, 4×4×4 k-mesh): from 17 s (bands at 320 k-points) to 35 s (bands at 293 k-points) on 16 vCPUs, summing to 2.0 min.", "r²SCAN+rVV10 single point with band energies (10 atoms, 4×4×4 k-mesh, bands at 1 k-point): 8 s on 4 vCPUs (AMD EPYC).", "BoltzTraP2, band interpolation and Boltzmann transport (10 atoms, 6 bands, 644 irreducible k-points): 8 s on 4 vCPUs (AMD EPYC).", "Together these used 33 vCPU-minutes."]}}